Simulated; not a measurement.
{"formula": "Mn2NiGa", "space_group": "F-43m", "property": "magnetic moments under pressure", "method": {"name": "r²SCAN, from cells of slightly less and more volume with the shape and atoms relaxed, at 0 K", "program": "our DFT code", "known_error": "In our tests of r²SCAN on three strongly magnetic metals, the net moment's fall with pressure was within 12% of the measured one in two of them, but three times too small in YFe₂, and in 29 crystals whose d ln m/d ln V was 1 or more, another meta-GGA found no magnetic order in half, and typically differed by a factor of two in the rest."}, "notes": ["r²SCAN can give V, Cr or Mn moments that are too large, or that the real metal lacks, and may then make it far too soft. In one test, on ten metals in which a third or more of the atoms were of those elements and had at least 1 μB, three bulk moduli were 24 to 43% below the measured ones, and the rest within 18%.", "The remaining notes are on the crystal's structure and ground state.", "r²SCAN can give a metal moments that are too large, or that the real one lacks, and can choose the wrong order.", "r²SCAN's large moments on Mn made several metals' volumes over 5% too large in our tests."], "caution": "The crystal's structure or ground state is in some doubt; see the notes after the results.", "values": {"log_moment_slope_with_log_volume": 0.68, "hydrostatic_bulk_modulus_GPa": 121}, "structure": {"cell": {"a": 5.916}, "sites": [["Mn", "4a", 0, 0, 0], ["Mn", "4c", 0.25, 0.25, 0.25], ["Ni", "4b", 0.5, 0.5, 0.5], ["Ga", "4d", 0.75, 0.75, 0.75]], "relaxed_in": "r²SCAN", "starting_structure": "a calculated one from the Alexandria database"}, "ground_state": {"method": "r²SCAN", "program": "our DFT code", "energy_above_hull_meV_per_atom": 33, "magnetic_order": "ferrimagnetic"}, "repeats": [{"of": "a calculation under pressure", "report": ["This is VASP's calculation of the response to pressure, in r²SCAN, after the crystal was relaxed again.", "Under pressure: with 2% less and more volume (steps of 0.02 in ln V), and the shape and atoms relaxed, in the same magnetic order, the pressure changes by +2.49 and −2.29 GPa, which is a bulk modulus of 120 GPa.", "The integral of the spin density's size, which is 1.97 μB per atom, changes by −1.39% when squeezed and by +1.33% when stretched, so d ln m/d ln V is 0.68. The net moment changes by +0.032 and −0.028 μB per formula unit.", "To allow for noise, this repeat takes a kink 1.5 times as large as a first run would. It may leave a strained cell's shape less fully relaxed."], "run_times": {"this_calculation": ["The learned potential PET-OMat, finite-difference Hessian to precondition DFT's relaxation, 4 runs (4 atoms): 1 to 12 s each on 4 vCPUs, summing to 15 s."]}}], "notes_on_the_results": {"notes": ["With 2% less and more volume (steps of 0.02 in ln V), and the shape and atoms relaxed, in the same magnetic order, the pressure changes by +2.52 and −2.31 GPa, which is a bulk modulus of 121 GPa.", "The integral of the spin density's size, which is 1.96 μB per atom, changes by −1.40% when squeezed and by +1.33% when stretched, so d ln m/d ln V is 0.68. The net moment changes by +0.033 and −0.029 μB per formula unit.", "The remaining notes are on the crystal's structure and ground state.", "Another structure of this formula, one from the Materials Project in space group I-4m2, lies 7 meV per atom below the crystal."]}, "run_times": {"this_property": ["Our DFT code, r²SCAN relaxation in a fixed cell, 3 runs (4 atoms, 16×16×16 k-mesh, spin-polarised, 1 step): 10 to 13 s each on 16 vCPUs (Intel Xeon), summing to 35 s."]}}